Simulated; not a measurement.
{"formula": "CuP2TeO8", "space_group": "P2_1/m", "property": "dielectric response", "method": {"name": "r²SCAN finite displacements for the vibrations and the Born charges, by forces and Berry phases, and HSE06 perturbation theory for the electronic permittivity, at 0 K, in its magnetic order and averaged over that order's domains", "program": "dft", "known_error": "In our tests of this method on magnetic insulators in which HSE06 gave a value, most of them with a U, the electronic permittivity was typically 5% from the measured one (12 crystals, whose mean errors reached 10%), and the static one typically 7% (15, many measured at room temperature, whose mean errors reached 21%)."}, "notes": ["Perturbation theory here doesn't take r²SCAN with spin, so the electronic permittivity is HSE06's, on the same structure.", "The indices and the reflectance, at normal incidence, hold well below the gap and above the vibrations, and the polarisability is by Clausius and Mossotti's relation. A single permittivity is a mean over directions, and the single index and the reflectance follow from the mean electronic permittivity. The principal indices are listed lowest first, and the birefringence is their spread.", "Tensors have x along a and y in the plane of a and b, and a Born tensor is that of the atom at its site's listed position, with a row for each direction of the field. An element's sites are numbered in the structure's order.", "The listed frequencies are harmonic, at Γ and transverse, with each degenerate set given once, and a negative one is imaginary. Stability away from Γ wasn't calculated.", "The values leave out spin–orbit coupling.", "The remaining notes are on the crystal's structure and ground state.", "r²SCAN binds monovalent Cu in oxides too weakly against divalent Cu and the metal, by about 0.1 eV for each Cu atom in our test against measurement. So it makes Cu₂O unstable against CuO and Cu, though the real one is stable.", "r²SCAN can choose the wrong magnetic order, or give one to a crystal that really has none."], "caution": "Some of these results are doubtful; see the notes after them.", "values": {"static_permittivity": null, "electronic_permittivity": 3.32, "ionic_permittivity": null, "refractive_index": 1.82, "principal_refractive_indices": [1.692, 1.878, 1.89], "birefringence": 0.198, "reflectance_below_the_gap": 0.085, "electronic_polarisability_Å3_per_formula_unit": 15.8, "static_permittivity_tensor": null, "electronic_permittivity_tensor": [[3.12, 0, 0.32], [0, 3.57, 0], [0.32, 0, 3.26]], "born_charges_e": [{"site": "Cu", "mean": 2.26, "tensor": [[1.52, 0, 0.42], [0, 2.92, 0], [0.54, 0, 2.35]]}, {"site": "P1", "mean": 4.12, "tensor": [[3.49, 0, 1.06], [0, 4.89, 0], [0.33, 0, 3.97]]}, {"site": "P2", "mean": 3.96, "tensor": [[3.9, 0, 0.97], [0, 3.34, 0], [-0.78, 0, 4.63]]}, {"site": "Te", "mean": 5.09, "tensor": [[5.09, 0, 0.62], [0, 6.26, 0], [1.48, 0, 3.93]]}, {"site": "O1", "mean": -1.74, "tensor": [[-2.62, 0, 0.78], [0, -0.91, 0], [1.32, 0, -1.69]]}, {"site": "O2", "mean": -1.73, "tensor": [[-2.22, 0, -0.46], [0, -1.12, 0], [-0.44, 0, -1.87]]}, {"site": "O3", "mean": -2.02, "tensor": [[-2.09, 0, -1.28], [0, -1.12, 0], [-1.33, 0, -2.85]]}, {"site": "O4", "mean": -1.78, "tensor": [[-1.11, 0, -0.75], [0, -0.98, 0], [-0.21, 0, -3.26]]}, {"site": "O5", "mean": -1.95, "tensor": [[-1.72, 0.17, -0.78], [0, -2.63, 0.25], [-0.56, 0.12, -1.51]]}, {"site": "O6", "mean": -2.12, "tensor": [[-1.26, -0.04, 0.09], [-0.08, -4.02, 0.67], [0.11, 0.52, -1.09]]}], "infrared_active_frequencies_cm-1": [67, 121, 136, 174, 179, 193, 201, 212, 224, 249, 294, 304, 316, 348, 356, 374, 397, 470, 489, 491, 525, 545, 570, 621, 653, 864, 973, 990, 990, 1007, 1052, 1121, 1218], "permittivity_that_each_adds": null, "other_optical_frequencies_cm-1": [-51, 71, 98, 105, 109, 113, 123, 144, 192, 210, 222, 231, 235, 266, 294, 314, 339, 367, 392, 438, 475, 497, 520, 535, 544, 575, 621, 654, 880, 959, 991, 996, 1010, 1013, 1104, 1151], "highest_polar_longitudinal_frequency_cm-1": 1264}, "structure": {"cell": {"a": 4.957, "b": 6.39, "c": 9.831, "beta": 102.72}, "sites": [["Cu", "2e", 0.2164, 0.25, 0.1954], ["P", "2e", 0.7395, 0.25, 0.4017], ["P", "2e", 0.8597, 0.25, 0.8828], ["Te", "2e", 0.2646, 0.25, 0.6693], ["O", "2e", 0.1574, 0.25, 0.8431], ["O", "2e", 0.4282, 0.25, 0.386], ["O", "2e", 0.8658, 0.25, 0.5611], ["O", "2e", 0.9226, 0.25, 0.0394], ["O", "4f", 0.3066, 0.5586, 0.1837], ["O", "4f", 0.1529, 0.5629, 0.6688]], "relaxed_in": "r²SCAN", "starting_structure": "a calculated one from the Materials Project"}, "ground_state": {"method": "r²SCAN", "program": "dft", "energy_above_hull_meV_per_atom": 22, "magnetic_order": "antiferromagnetic"}, "notes_on_the_results": {"notes": ["The static permittivity is too unsure to count as a result. A vibration at Γ is imaginary, at 51i cm⁻¹, so in r²SCAN the crystal would distort, unless zero-point motion or heat holds it. The ions' response holds only at a minimum. Moving the atoms along the vibration at 51i cm⁻¹ would lower the space group to P-1. As calculated, the static permittivity would be 16.6 along b, and from 5.27 to 11.8 in the plane of a and c, with a mean of 11.2.", "The lowest optical vibration's kinetic energy is 73% O and 26% Te, and the highest one's 61% O and 39% P.", "By site, the lowest vibration's kinetic energy is 44% O6, 26% Te and 26% O3.", "The structure's symmetry forbids piezoelectricity.", "For comparison, the crystal was relaxed again and calculated wholly in PBEsol, with a U of 7 eV on Cu. Its volume there is 1.2% smaller. Its gap on the k-mesh is then 1.89 eV. That gives a mean electronic permittivity of 4.04 and no firm static one, with the lowest vibration at 56i cm⁻¹. That relaxation, and any run in PBEsol with phonons or Berry phases, count in this record's times, but not in its values.", "The remaining notes are on the crystal's structure and ground state.", "The crystal's relaxation moved far from the starting structure.", "Without a U, the gap in r²SCAN of a compound with moments on an open d shell can be several times too narrow."]}, "run_times": {"this_property": ["r²SCAN finite-difference Γ-point phonons with their ground state (48 atoms, 36 k-points, spin-polarised): 36 min on 16 vCPUs (AMD EPYC).", "r²SCAN single point with Berry-phase polarisation, 73 runs (48 atoms, 54 k-points, spin-polarised): 28 s to 2.8 min each on 16 vCPUs, summing to 1.9 h.", "HSE06 single point (48 atoms, 8 k-points, spin-polarised): 52 s on 16 vCPUs (AMD EPYC).", "HSE06 DFPT permittivity and Born charges with their ground state (48 atoms, 8 k-points, further k-points of its own for the field's response, spin-polarised): 33 min on 32 vCPUs (Intel Xeon).", "PBEsol+U single point, 3 runs (48 atoms, spin-polarised): from 12 s (16 k-points) to 1.7 min (72 k-points) on 16 vCPUs (Intel Xeon), summing to 2.1 min.", "PBEsol+U search for the lowest filling of the orbitals (48 atoms, 6 k-points, spin-polarised, light settings): 79 s on 4 vCPUs (AMD EPYC).", "PBEsol+U relaxation (48 atoms, 16 k-points, spin-polarised, 11 steps): 32 s on 16 vCPUs (Intel Xeon).", "PBEsol+U single point with band energies, 3 runs (48 atoms, 72 k-points, spin-polarised): from 2.3 min (bands at 34 k-points) to 3.0 min (bands at 60 k-points) on 16 vCPUs (Intel Xeon), summing to 8.2 min.", "PBEsol+U DFPT Γ-point phonons, permittivity and Born charges with their ground state (48 atoms, 30 k-points, further k-points of its own for the field's response, spin-polarised): 40 min on 16 vCPUs (Intel Xeon).", "Together these used 71 vCPU-hours."]}}